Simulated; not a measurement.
{"formula": "InAlP2", "space_group": "P-4m2", "property": "a dopant's or impurity's charge states, levels and formation energy", "of": {"defect": "Zn on In's site"}, "series": ["Guests on In's site in InAlP2 (P-4m2)", "Zn on In's site in different crystals"], "results": {"r²SCAN": {"method": {"name": "r²SCAN supercell at one k-point, searched from several starting structures in PBEsol, corrected for its size, and set against HSE06's band edges, with the energies of the states that are stable or nearly so from a larger supercell of 96 atoms", "program": "VASP 6.6.1 for the supercells and the alignment of the band edges, and our DFT code for the host's permittivities, gap in HSE06 and competing phases, with our own scripts for the search, the relaxations and the size correction", "known_error": "As it's run here, 23 levels of single acceptors were 0.20 eV from measured ones on average, or 48% of their mean depth, and mostly too deep. It gave no value for 1 more, which may be the harder ones. The tests of the method as it's run here weren't blind: the calculation, and our rules for which values count, were refined after results on those cases had been seen, though nothing was fitted to them. With earlier builds and no larger supercell, a blind test missed our pass mark on 15 acceptors, whose depths were 0.20 eV from measured ones on average (75% of the mean depth), and mostly too large. Formation energies were checked only for 8 interstitial 3d metals in Si, and were 0.43 eV (16%) from measured ones on average, and mostly too low.", "formation_energies": "They are VASP's, all lowered by 0.01 eV, which is our DFT code's difference from it on single points at a charge of −1, each with its own elements. That is because VASP's PAW files here are lighter."}, "values": {"host_band_gap_in_HSE06_eV": 2.27, "stable_charges": [0, -1], "transition_levels": [{"charges": "0/-1", "above_valence_band_eV": 0.1, "below_conduction_band_eV": 2.17, "kind": "probably a shallow acceptor"}], "formation_energy_with_fermi_level_at_valence_band_top_eV": {"+1": 1.52, "0": 1.05, "-1": 1.15}, "formation_energy_with_fermi_level_in_mid_gap_eV": 0.02, "growth_for_these_energies": {"favours_the_defect": "most", "chemical_potentials_from_elements_at_0_K_eV": {"Zn": -0.2, "In": -0.36}, "in_equilibrium_with": ["the phases into which the crystal would decompose, in its place", "solid Zn₃P₂ from the Materials Project", "solid ZnP₂ from the Materials Project", "solid InP from the Materials Project"]}, "unpaired_electrons": {"0": 1, "-1": 0}}, "bader_charges": {"method": "Bader's partition of r²SCAN's density in our DFT code, on VASP's structures and spins, in units of e. They are usually much smaller than formal charges.", "by_the_cell's_charge": {"0": {"guest": 0.67, "atom_that_it_replaces": 0.97, "nearest_neighbours": [{"element": "P", "count": 4, "mean_charge": -1.54, "in_the_perfect_crystal": -1.59}]}, "−1": {"guest": 0.68, "atom_that_it_replaces": 0.97, "nearest_neighbours": [{"element": "P", "count": 4, "mean_charge": -1.63, "in_the_perfect_crystal": -1.59}]}}}, "second_code": {"method": "Our DFT code repeated the stable states in r²SCAN as single points on VASP's structures and spins, with its own PAW files and its own energies of the elements. It then searched each for a lower electronic state, with the spin free and the atoms held. The structures, the band edges, any change in a larger supercell and any hydrogen-like estimate are taken from the first calculation, so those aren't checked.", "levels_above_valence_band": {"(0/−1)": {"VASP_eV": 0.1, "dft_eV": 0.1, "difference_as_percent_of_the_gap": -0.1}}, "formation_energy_from_the_elements_in_mid_gap": {"dft_eV": 0.18, "difference_as_percent": -7.3}, "search_by_charge": {"0": "It found no state more than 0.05 eV lower.", "−1": "It found no state more than 0.05 eV lower."}}}, "HSE06": {"method": {"name": "HSE06 supercell at one k-point, with the atoms relaxed from where r²SCAN left them after a search in PBEsol, and corrected for its size, with r²SCAN's changes of energy in a larger supercell of 96 atoms", "program": "Our DFT code, after the semilocal runs in VASP 6.6.1, with our own scripts for the search, the relaxations and the size correction", "known_error": "As it's run here, 22 levels of single acceptors were 0.12 eV from measured ones on average, or 29% of their mean depth. It gave no value for 2 more, which may be the harder ones. The tests of the method as it's run here weren't blind: the calculation, and our rules for which values count, were refined after results on those cases had been seen, though nothing was fitted to them."}, "values": {"host_band_gap_eV": 2.27, "stable_charges": [0, -1], "transition_levels": [{"charges": "0/-1", "above_valence_band_eV": 0.24, "below_conduction_band_eV": 2.03, "doubt": "Its hole may be widely spread, which in so small a cell makes it too deep"}]}}, "DD-RSH-CAM": {"method": {"name": "DD-RSH-CAM supercell at one k-point, with the atoms relaxed from where r²SCAN left them after a search in PBEsol, and corrected for its size, with r²SCAN's changes of energy in a larger supercell of 96 atoms", "program": "Our DFT code, after the semilocal runs in VASP 6.6.1, with our own scripts for the search, the relaxations and the size correction", "known_error": "As it's run here, 20 levels of single acceptors were 0.53 eV from measured ones on average, or 122% of their mean depth, and mostly too deep. We count that as a miss. It gave no value for 4 more, which may be the harder ones. The tests of the method as it's run here weren't blind: the calculation, and our rules for which values count, were refined after results on those cases had been seen, though nothing was fitted to them."}, "values": {"stable_charges": null, "transition_levels": null}}}, "formation_energy_from_the_elements_in_mid_gap": {"about": "The guest comes from its element at 0 K, and any atom that it replaces returns to its own, so no compound limits their chemical potentials. The Fermi level is in the middle of HSE06's gap, and each method has its own lowest charge there. The elements have r²SCAN's structures and magnetic orders in each method, but for weak moments and moves worth under 0.05 eV, and any change that r²SCAN found in a larger supercell is added in each. Unless it's noted otherwise, the r²SCAN and rev-vdW-DF2 values are VASP's, shifted by our DFT code's difference from it on single points in r²SCAN. The HSE06 value comes from the same code and supercells as its levels, with no dispersion forces. The rev-vdW-DF2 value comes from single points in VASP on r²SCAN's structures and spins, at each charge within 0.5 eV of the lowest in r²SCAN. HSE06's and rev-vdW-DF2's formation energies haven't been checked against measurements.", "r²SCAN": {"program": "VASP, shifted towards our DFT code", "charge": -1, "energy_eV": 0.18}, "HSE06": {"program": "our DFT code", "charge": -1, "energy_eV": 0.11, "by_charge_with_fermi_level_at_valence_band_top_eV": {"0": 1.01, "−1": 1.25}}, "rev-vdW-DF2": {"program": "VASP, shifted towards our DFT code", "charge": -1, "energy_eV": -0.1}, "agreement": {"on_the_sign": "too near zero to tell", "spread_eV": 0.28, "spread_as_percent_of_the_mean_size": 215}}, "explaining_quantities": {"about": "These are for the first supercell, and the charges that came out stable, except those whose energy is only an estimate. Each functional relaxes from the last one's structure, and stops once it's predicted to gain under 8 meV more (16 in r²SCAN, after its first step), so distances may be a few hundredths of an Å off its own minimum, or still the last one's. One k-point can split bonds that should be equal, by as much as 6% for a soft centre in a narrow gap, and so a splitting of that size doesn't show a real distortion. A guest's move off its site may be false too. Orbitals are Kohn–Sham ones at the supercell's one k-point, which misses the band edges, and count from that functional's own valence-band top with no correction for the cell's charge, so they aren't transition levels. The nearest atoms needn't all be bonded.", "host_band_edges_on_r²SCAN's_structure_with_the_mean_potentials_aligned": {"r²SCAN": {"valence_band_top_eV": 0.0, "conduction_band_bottom_eV": 1.92}, "HSE06": {"valence_band_top_eV": -0.27, "conduction_band_bottom_eV": 2.0}}, "host_static_permittivity_in_r²SCAN_principal_values": [10.9, 10.9, 11.0], "r²SCAN": {"moments_and_shares": "within VASP's atomic spheres", "nearest_atoms_of_the_replaced_atom_Å": {"P": [2.54, 2.54, 2.54, 2.54]}, "by_charge": {"0": {"nearest_atoms_Å": {"P": [2.37, 2.37, 2.43, 2.44]}, "guest_off_its_site_Å": 0.06, "largest_move_of_a_host_atom_Å": 0.14, "the_cell's_moment_μB": 1, "moment_on_the_guest_μB": 0.03, "highest_filled_orbital": {"eV": -0.32, "percent_on_the_guest": 6}, "lowest_empty_orbital": {"eV": -0.12, "percent_on_the_guest": 8}}, "-1": {"nearest_atoms_Å": {"P": [2.39, 2.4, 2.4, 2.4]}, "guest_off_its_site_Å": 0.01, "largest_move_of_a_host_atom_Å": 0.15, "the_cell's_moment_μB": 0, "highest_filled_orbital": {"percent_on_the_guest": 8}, "lowest_empty_orbital": {"eV": 2.22, "percent_on_the_guest": 2}}}}, "HSE06": {"moments_and_shares": "Hirshfeld's and Voronoi's, in our DFT code", "nearest_atoms_of_the_replaced_atom_Å": {"P": [2.54, 2.54, 2.54, 2.54]}, "by_charge": {"0": {"nearest_atoms_Å": {"P": [2.38, 2.39, 2.46, 2.47]}, "guest_off_its_site_Å": 0.07, "largest_move_of_a_host_atom_Å": 0.13, "the_cell's_moment_μB": 1, "moment_on_the_guest_μB": 0.06, "highest_filled_orbital": {"eV": -0.37, "percent_on_the_guest": 4}, "lowest_empty_orbital": {"eV": 0.22, "percent_on_the_guest": 6}}, "-1": {"nearest_atoms_Å": {"P": [2.41, 2.41, 2.41, 2.41]}, "guest_off_its_site_Å": 0.01, "largest_move_of_a_host_atom_Å": 0.13, "the_cell's_moment_μB": 0, "highest_filled_orbital": {"eV": -0.24, "percent_on_the_guest": 5}, "lowest_empty_orbital": {"eV": 2.61, "percent_on_the_guest": 1}}}}, "DD-RSH-CAM": {"moments_and_shares": "Hirshfeld's and Voronoi's, in our DFT code", "nearest_atoms_of_the_replaced_atom_Å": {"P": [2.54, 2.54, 2.54, 2.54]}, "by_charge": {"0": {"is_settled": false, "nearest_atoms_Å": {"P": [2.39, 2.4, 2.48, 2.49]}, "guest_off_its_site_Å": 0.07, "largest_move_of_a_host_atom_Å": 0.12, "the_cell's_moment_μB": 1, "moment_on_the_guest_μB": 0.05, "highest_filled_orbital": {"eV": -0.36, "percent_on_the_guest": 3}, "lowest_empty_orbital": {"eV": 0.41, "percent_on_the_guest": 6}}, "-1": {"is_settled": false, "nearest_atoms_Å": {"P": [2.42, 2.42, 2.43, 2.43]}, "guest_off_its_site_Å": 0.01, "largest_move_of_a_host_atom_Å": 0.12, "the_cell's_moment_μB": 0, "highest_filled_orbital": {"eV": -0.24, "percent_on_the_guest": 5}, "lowest_empty_orbital": {"eV": 2.73, "percent_on_the_guest": 1}}}}}, "structure": {"host": {"relaxed_in": "r²SCAN", "relaxed_by": "our DFT code", "cell": {"a": 4.016, "c": 5.694}, "sites": [["In", "1a", 0, 0, 0], ["Al", "1c", 0.5, 0.5, 0.5], ["P", "2g", 0, 0.5, 0.2724]], "starting_structure": "a calculated one, made by putting other elements into a structure from the Materials Project or the Crystallography Open Database and relaxing it with the learned potential PET-OMat"}, "defect_in_r²SCAN": {"supercell_vectors_Å": [[-4.016, -8.033, -5.694], [4.016, -8.033, 5.694], [-8.033, 4.016, 5.694]], "the_16_nearest_atoms_from_the_guest_by_charge_Å": {"0": [["P", 1.9, -0.01, -1.42], ["P", -1.91, -0.01, -1.41], ["P", -0.01, 1.87, 1.56], ["P", -0.01, -1.88, 1.56], ["Al", 2.0, 1.97, -2.76], ["Al", -1.99, 1.97, -2.76], ["Al", 2.0, -1.98, -2.76], ["Al", -1.99, -1.98, -2.76], ["In", 0.0, 3.96, 0.04], ["In", 3.97, -0.01, 0.02], ["In", -0.01, -3.97, 0.04], ["In", -3.97, 0.0, 0.05], ["Al", 1.99, 1.98, 2.88], ["Al", 1.99, -1.99, 2.88], ["Al", -2.0, 1.98, 2.89], ["Al", -2.0, -1.99, 2.89]], "-1": [["P", 0.0, -1.9, 1.46], ["P", 0.0, 1.9, 1.46], ["P", -1.89, 0.0, -1.48], ["P", 1.88, 0.0, -1.48], ["In", -3.95, 0.01, -0.02], ["Al", -1.97, -2.0, 2.8], ["Al", 1.97, 2.0, 2.8], ["In", 3.97, 0.0, -0.05], ["Al", -1.97, 2.0, 2.8], ["Al", 1.97, -2.0, 2.8], ["In", 0.0, -3.97, 0.01], ["Al", -1.99, -1.97, -2.82], ["Al", -1.99, 1.97, -2.82], ["Al", 2.0, 1.97, -2.82], ["In", 0.01, 3.98, 0.02], ["Al", 2.0, -1.97, -2.82]]}}}, "notes": {"on all the methods": ["Charges from +1 to −1 were calculated, in a supercell of 48 atoms whose images lie 10.6 Å apart. There, at one mean-value k-point, away from Γ, VASP relaxed 34 defect structures with PBEsol, and then, with r²SCAN, the best at each charge that the defect held. A relaxation stops, often at its first step in the second functional, once it is predicted to gain under 4 meV more in the first or 8 meV in the second (16 after its first step), and that gain is counted. One that runs out of steps may have up to 50 meV left. The size correction (after Kumagai and Oba) uses a static permittivity of 10.9 to 11.0 by axis. Of the structures in PBEsol, 20 began from random distortions, at charges of +1, 0 and −1, and four of these came to no usable end. Where PBEsol left other forms near the best there, the lowest few were relaxed in r²SCAN too. Last, two in PBEsol began from the best structure of a nearby charge. That stage, with its finds carried to nearby charges, lowered the first supercell's own state by 0.22 eV at +1.", "Every value leaves out spin–orbit coupling, which in r²SCAN narrows the host's gap by 0.05 eV (3%).", "The host was relaxed with its symmetry kept. On a coarser k-mesh that both codes took, VASP's gap with the supercell's PAW files differs from our DFT code's in HSE06 by +0.003 eV (+0.1%), and in DD-RSH-CAM by +0.011 eV (+0.5%).", "DD-RSH-CAM's share of exact exchange comes from the electronic permittivity in r²SCAN, and wasn't made self-consistent. Fitted to the screening in the random-phase approximation on r²SCAN's bands, its inverse range is 1.22 Å⁻¹.", "The search can still miss a lower structure. In 91 settled defects of a random sample, twelve further random starting structures at each charge that they held lowered the least energy at some Fermi level by over 0.1 eV in 11, in r²SCAN's first supercell. The median of those falls was 0.4 eV (17% of the gap), and the largest 1.9 eV. Counting unstable charges too, 27 of 424 states fell by over 0.1 eV. This record's values include no such further random structures.", "At a charge of +1, the stage with random starts replaced the search's earlier state, for a gain of under 0.5 eV. That earlier state didn't go on to any larger supercell or hybrid, where it could be the lower. ", "To scale any error here, 0.1 eV is 4.4% of this crystal's gap in HSE06. The tests and other runs of ours that the methods' notes cite mostly used earlier builds of the programs."], "on r²SCAN": ["Aligned by the mean electrostatic potential, HSE06's valence-band top lies 0.27 eV below r²SCAN's, and its conduction-band bottom 0.08 eV above r²SCAN's, whose gap is 1.92 eV with the supercell's settings. Unless it is said below, a deep level stays put while those edges move, so its depth changes by that edge's shift.", "With r²SCAN, VASP also relaxed the states that are stable or nearly so in a larger supercell, of 96 atoms whose images lie 13.9 Å apart, and corrected them likewise. That changed their energies by +0.25 eV at +1, −0.16 eV at 0 and −0.02 eV at −1. The results include those changes, while the structures are the first cell's. Any other charge takes the change of the nearest one that was repeated. Counting from the valence-band top, the first cell alone gave (0/−1) shallow, about 0.057 eV from the valence-band top by a hydrogen-like model.", "No positive state was found to be stable in the gap (though the crossing (+1/0) lies only 0.47 eV inside the valence band). At a charge of 0 the hole has a wide orbital made of the band's own states, so that hole's energy is counted from the valence-band top, and moves with it from r²SCAN to HSE06.", "At a charge of −1, it has 4 P at 2.40 Å, where In had 4 P at 2.54 Å. At a charge of 0, with one unpaired electron and 61% of the atoms' spin on four P, it has 4 P at 2.37 to 2.44 Å, where In had 4 P at 2.54 Å.", "At a charge of +1 it or the atoms near it can rearrange, but the best such structure that was found misses being stable by 0.47 eV where it comes nearest: it has 3 P at 2.32 Å, where In had 4 P at 2.54 Å (of which 1 P is now 3.87 Å away), and lies 0.5 Å off the site, and 2 P atoms have moved 0.7 to 0.9 Å off their sites, and two P have formed a bond of 2.31 Å.", "These energies put the crystal 14 meV per atom above its competing phases of other formulas, which is within the functional's error, so it is taken as level with them, which narrows the chemical potentials' range or fixes them.", "With the Fermi level less than 1.11 eV below the conduction-band bottom its energy is below zero, so it would form until it had pushed the Fermi level back.", "The level (0/−1) is probably shallow, since nearly all of its depth is the correction for the cell's size.", "The chemical potentials rest on energies at 0 K in r²SCAN, by our DFT code, of the elements, the host and any competing phases, each relaxed within its symmetry and searched for lower magnetic states in small cells. Those phases were picked from lists of known and predicted crystals by earlier calculations and learned potentials' estimates, so one may have been missed. Unmeasured cells that seem to be only the host with a little of the guest weren't counted.", "Only the nearest neighbours are listed, so longer bonds may be left out."], "on HSE06": ["Our DFT code then relaxed the perfect cell and three of the defect's structures in HSE06, on the same lattice. The perfect cell's atoms hardly moved. The valence-band top and the gap of 2.27 eV are HSE06's by our DFT code for the crystal's own cell, whose atoms were relaxed likewise, but on a k-mesh and with its symmetry kept. That hardly changed the gap.", "A carrier is widely spread in the hybrid. In so small a cell such a hole's exchange with itself and the size correction tend to make its level too deep, and it may really be shallow.", "At each structure's end our DFT code searched for a lower electronic state, with the net spin free. The atoms were held in that search, so it can miss a state that is lower only once they have moved. For the states that count it found none more than 0.03 eV lower.", "With r²SCAN, VASP also relaxed the states that are stable or nearly so in a larger supercell, of 96 atoms whose images lie 13.9 Å apart, and corrected them likewise. That changed their energies by +0.25 eV at +1, −0.16 eV at 0 and −0.02 eV at −1. HSE06 wasn't run in that cell, and its energies at those charges are given the same changes. Any other charge takes the change of the nearest one that was repeated.", "As the Fermi level rises through the gap, the defect's charge goes from 0 to −1. (0/−1) lies 0.24 eV above the valence-band top and 2.03 eV below the conduction-band bottom. No positive state was found to be stable in the gap.", "Counting from the valence-band top, the study from r²SCAN's energies, in the same gap, has (0/−1) at 0.10 eV.", "At a charge of −1, it has 4 P at 2.41 Å, where In had 4 P at 2.54 Å. At a charge of 0, with one unpaired electron and 46% of the atoms' spin on two P, it has 4 P at 2.38 to 2.47 Å, where In had 4 P at 2.54 Å.", "At a charge of +1 it can rearrange, but the best such structure that was found misses being stable by 0.55 eV where it comes nearest: it has 3 P at 2.33 Å, where In had 4 P at 2.54 Å (of which 1 P is now 3.87 Å away), and lies 0.5 Å off the site, and 2 P atoms have moved 0.7 to 0.9 Å off their sites, and two P have formed a bond of 2.30 Å.", "The defect's own relaxation in HSE06 gained 0.02 eV at +1, 0.02 eV at 0 and 0.01 eV at −1. At a charge of 0 a carrier has a wide orbital, which in so small a cell gains up to 0.12 eV too much by exchange with itself, so it may be bound that much less.", "The following capture's numbers are only for information, and aren't settled, since a carrier has a wide orbital, which so small a cell confines. At a charge of 0 the defect can capture an electron from the conduction-band bottom, which frees 2.03 eV. The atoms then move, by 1.4 amu^½ Å in mass-weighted distance, and give 0.19 eV to phonons, so the emission peaks at 1.84 eV. Of that relaxation, 0.05 eV is the correction for the cell's size, mostly for the ions' polarisation beyond it. The motion and its forces are only those within the cell. By the forces that set off that motion, the phonons' mean energy is 34 meV, and so the Huang–Rhys factor is 5.5. That makes the band 0.19 eV wide at half its height in the cold, and 0.25 eV at 300 K. The two states' parabolas cross 4.5 eV up, which is the classical barrier to capture without light. Any error in HSE06's gap passes into these energies.", "Only the nearest neighbours are listed, so longer bonds may be left out."], "on DD-RSH-CAM": ["Our DFT code then relaxed the perfect cell and three of the defect's structures in DD-RSH-CAM, on the same lattice. The perfect cell's atoms moved by up to 0.01 Å, which gained 0.00 eV, and the defect's structures were given the same moves beforehand. The valence-band top and the gap of 2.38 eV are DD-RSH-CAM's by our DFT code for the crystal's own cell, whose atoms were relaxed likewise, but on a k-mesh and with its symmetry kept. That hardly changed the gap. DD-RSH-CAM's share of exact exchange falls from 100% at short range to 12% at long range, which is the inverse of the crystal's electronic permittivity, and is half way between at 0.4 Å.", "At each structure's end our DFT code searched for a lower electronic state, with the net spin free. The atoms were held in that search, so it can miss a state that is lower only once they have moved. For the states that count it found none more than 0.03 eV lower.", "With r²SCAN, VASP also relaxed the states that are stable or nearly so in a larger supercell, of 96 atoms whose images lie 13.9 Å apart, and corrected them likewise. That changed their energies by +0.25 eV at +1, −0.16 eV at 0 and −0.02 eV at −1. DD-RSH-CAM wasn't run in that cell, and its energies at those charges are given the same changes. Any other charge takes the change of the nearest one that was repeated.", "Its levels in DD-RSH-CAM aren't settled, since at a charge of 0 a carrier has a wide orbital, which in so small a cell gains up to 0.2 eV too much by exchange with itself.", "Counting from the valence-band top, the study from r²SCAN's energies, in HSE06's gap of 2.3 eV, has (0/−1) at 0.10 eV. That puts (0/−1) 2.17 eV below HSE06's conduction-band bottom.", "These further numbers aren't settled. By DD-RSH-CAM's own states, at +1, 0 and −1, (0/−1) lies 0.34 eV above the valence-band top. The energy of so spread a hole depends on the cell. At its one k-point, the perfect crystal's highest filled level lies 0.41 eV below the valence-band top, and the hole gains up to 0.21 eV by exchange with itself."]}, "run_times": ["HSE06 single point, with a search for lower states, in our DFT code, 2 runs (48 atoms): 43 to 66 s each on 8 vCPUs (AMD EPYC, Intel Xeon).", "HSE06 relaxation, with a search for lower states, in our DFT code, 4 runs (48 atoms): 31 to 501 s each on 8 vCPUs (AMD EPYC, Intel Xeon).", "HSE06 band edges of the host in our DFT code (4 atoms): 3 s on 16 vCPUs (AMD EPYC).", "HSE06 relaxation of the host's own cell in our DFT code (4 atoms): 10 s on 8 vCPUs (Intel Xeon).", "HSE06 band edges of the host in our DFT code (4 atoms): 5 s on 8 vCPUs (AMD EPYC).", "DD-RSH-CAM single point, with a search for lower states, in our DFT code (48 atoms): 85 s on 8 vCPUs (AMD EPYC).", "DD-RSH-CAM relaxation, with a search for lower states, in our DFT code, 4 runs (48 atoms): 56 to 324 s each on 8 vCPUs (AMD EPYC, Intel Xeon).", "DD-RSH-CAM band edges of the host in our DFT code (4 atoms): 5 s on 16 vCPUs (AMD EPYC).", "DD-RSH-CAM relaxation of the host's own cell in our DFT code (4 atoms): 28 s on 8 vCPUs (Intel Xeon).", "DD-RSH-CAM band edges of the host in our DFT code (4 atoms): 12 s on 8 vCPUs (Intel Xeon).", "HSE06 single point of a reference in our DFT code, 2 runs (1 to 2 atoms): 15 s each on 8 vCPUs (AMD EPYC).", "r²SCAN single point, with a search for lower states, in our DFT code, 3 runs (48 atoms): 45 to 115 s each on 8 vCPUs (Intel Xeon).", "r²SCAN single point of a reference in our DFT code, 2 runs (1 to 2 atoms): 3 to 4 s each on 8 vCPUs (AMD EPYC)."]}